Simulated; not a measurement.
{"material": "amorphous Fe₆₅P₁₈Zr₁₂Co₅", "nominal_atomic_percent": {"Co": 5.0, "Fe": 65.0, "P": 18.0, "Zr": 12.0}, "how_its_cells_were_made": "The learned potential PET-OMat-S 1.0 cooled 4 melts of about 100 atoms (starting temperature 1800 to 1900 K) at 20 to 21 K/ps, with its pressure corrected to DFT's, to 45% of their starting temperature, and then to 300 K in a few ps. VASP, in r²SCAN at one k-point, with collinear spin from a ferromagnetic start, then relaxed each glass's atoms and volume at 0 K. So fast a quench leaves more disorder than a real glass has, and the composition may really crystallise or unmix.", "cell": "Number 1 of 4. One cell's values scatter about the glass's.", "atoms_in_the_cell": {"Co": 5, "Fe": 63, "P": 17, "Zr": 12}, "structure": {"method": "A learned potential's quench, relaxed in r²SCAN by VASP.", "cubic_cell_side_angstrom": 10.866, "positions_angstrom": {"Co": [[3.59, 5.07, 5.55], [5.96, 0.54, 9.26], [3.07, 6.64, 7.31], [7.13, 7.63, 0.17], [5.07, 3.81, 9.39]], "Fe": [[0.79, 3.46, 3.76], [9.74, 1.08, 9.54], [5.1, 3.99, 0.98], [8.3, 1.72, 6.3], [9.99, 5.0, 4.39], [8.29, 9.5, 9.22], [2.11, 4.32, 10.17], [2.99, 9.61, 4.33], [1.29, 5.07, 5.91], [9.73, 7.66, 3.59], [9.09, 3.03, 8.25], [5.81, 8.9, 9.59], [5.33, 9.65, 5.35], [1.86, 7.48, 5.17], [9.95, 10.0, 0.27], [0.5, 1.21, 7.72], [9.21, 5.24, 9.26], [0.92, 4.75, 1.63], [5.64, 1.81, 2.1], [3.0, 5.26, 3.35], [4.33, 7.4, 4.88], [1.33, 9.8, 0.5], [10.53, 2.85, 6.02], [5.75, 0.85, 6.59], [5.83, 5.6, 4.51], [0.38, 0.97, 2.08], [0.64, 9.4, 3.3], [9.19, 10.47, 7.0], [10.1, 0.92, 4.48], [6.95, 5.36, 0.07], [1.07, 7.9, 9.96], [4.93, 3.66, 3.42], [6.79, 7.41, 5.87], [0.82, 6.34, 3.42], [7.28, 7.05, 8.53], [0.15, 7.75, 1.35], [3.1, 4.41, 7.9], [3.3, 8.41, 9.19], [6.53, 2.33, 4.65], [0.99, 5.92, 8.44], [7.71, 10.62, 5.08], [3.33, 0.48, 6.3], [9.24, 10.27, 2.69], [3.23, 8.95, 6.65], [6.92, 9.51, 7.3], [8.03, 1.58, 2.78], [5.33, 5.44, 7.15], [2.08, 2.6, 6.26], [5.51, 6.08, 2.03], [4.66, 3.04, 6.1], [2.11, 10.35, 8.62], [0.76, 3.45, 8.38], [1.13, 1.13, 10.27], [4.26, 1.12, 4.15], [10.73, 9.74, 8.88], [6.43, 2.74, 7.74], [7.2, 4.06, 2.78], [4.65, 9.91, 2.64], [5.16, 7.87, 7.48], [9.88, 3.1, 2.24], [9.41, 7.55, 10.08], [1.71, 1.1, 4.15], [10.61, 3.27, 10.76]], "P": [[7.0, 4.72, 8.74], [4.51, 10.23, 8.1], [10.2, 4.92, 7.1], [3.19, 5.25, 1.1], [1.3, 8.14, 7.67], [8.79, 8.39, 1.44], [7.82, 0.94, 8.39], [5.08, 1.91, 10.77], [9.33, 1.25, 0.92], [6.39, 0.12, 3.4], [8.07, 6.23, 4.22], [5.23, 8.38, 1.03], [8.88, 2.97, 4.34], [2.48, 10.64, 2.34], [0.18, 5.84, 10.63], [9.56, 9.43, 4.9], [2.98, 3.11, 4.29]], "Zr": [[2.83, 7.78, 2.02], [7.58, 2.83, 10.7], [0.9, 10.14, 6.03], [4.55, 6.28, 9.91], [7.04, 10.54, 0.78], [7.81, 4.58, 6.21], [9.64, 7.54, 6.88], [3.39, 1.9, 8.69], [6.87, 8.33, 3.21], [9.09, 5.71, 1.6], [2.73, 2.52, 1.58], [3.84, 10.49, 0.04]]}}, "density": {"method": "The volume that VASP's r²SCAN gave after the learned potential's quench.", "known_error": "Against 31 measured amorphous metals it was 3% high on average, and its root-mean-square error in a change was 9%.", "g_per_cm3": 7.03}}